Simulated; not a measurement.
{"formula": "Sr4Fe4O11", "space_group": "Cmmm", "property": "a calculation that gave no result", "of": {"calculation": "a slab", "settings": {"faces": 3, "most_electrons": 3000, "hybrid_electrons": 1200, "states": true, "thickness": 12, "hybrid": true}, "face": "(1 1 1)", "cut": "2 of 2"}, "method": {"name": "a slab, for the crystal as relaxed in r²SCAN+U (U = 2.5 eV on Fe)", "program": "dft"}, "notes": ["The remaining notes are on the crystal's structure and ground state.", "In our tests on oxides, the gap in r²SCAN with a U missed measured ones by 0.5 eV on average, and was about as often too wide as too narrow.", "r²SCAN+U can choose the wrong magnetic order, or give one to a crystal that really has none."], "caution": "Some of these results are doubtful; see the notes after them.", "structure": {"cell": {"a": 7.689, "b": 10.996, "c": 5.48}, "sites": [["Sr", "2a", 0, 0, 0], ["Sr", "2b", 0.5, 0, 0], ["Sr", "4j", 0, 0.2589, 0.5], ["Fe", "4e", 0.25, 0.25, 0], ["Fe", "4h", 0.2529, 0, 0.5], ["O", "2c", 0.5, 0, 0.5], ["O", "4i", 0, 0.271, 0], ["O", "16r", 0.2237, 0.1195, 0.2628]], "relaxed_in": "r²SCAN+U (U = 2.5 eV on Fe)", "starting_structure": "a measured one from the Crystallography Open Database"}, "ground_state": {"method": "r²SCAN+U", "program": "dft", "energy_above_hull_meV_per_atom": 0, "magnetic_order": "antiferromagnetic"}, "notes_on_the_results": {"notes": ["Those differ slightly, which adds to the error of any difference between the runs, and can by itself fail a check.", "The slab of (1 1 1) gave no values. A run needed more time or memory than it was given."]}, "run_times": {"this_calculation": ["The learned potential PET-OMat, first guess at the structure, which DFT may not use (38 atoms): 12 s on 4 vCPUs (Intel Xeon).", "The learned potential PET-OMat, screening and relaxations of candidate slabs, 8 runs: from 7 s (at most 96 atoms) to 6.1 min (at most 200 atoms, 8 faces) on 16 vCPUs, summing to 18 min.", "r²SCAN+U single point, 21 runs (spin-polarised): from 19 s (38 atoms, 9 k-points, cell with vacuum) to 24 min (190 atoms, 9 k-points, cell with vacuum) on 16 vCPUs, summing to 2.5 h.", "r²SCAN+U single point, 4 runs (spin-polarised, cell with vacuum): from 14 min (114 atoms, 50 k-points) to 39 min (190 atoms, 32 k-points) on 32 vCPUs, summing to 1.7 h.", "r²SCAN+U relaxation in a fixed cell, 10 runs (spin-polarised): from 2.5 min (38 atoms, 72 k-points, 5 steps) to 23 min (190 atoms, 6 k-points, cell with vacuum, 6 steps) on 16 vCPUs, summing to 97 min.", "r²SCAN+U relaxation in a fixed cell (190 atoms, 12 k-points, spin-polarised, cell with vacuum, 7 steps): 23 min on 32 vCPUs (AMD EPYC).", "HSE06 single point with band energies (38 atoms, 16 k-points, bands at 2 k-points, spin-polarised): 54 s on 16 vCPUs (AMD EPYC).", "r²SCAN+U single point with band energies (38 atoms, 16 k-points, bands at 1 k-point, spin-polarised): 34 s on 4 vCPUs (AMD EPYC).", "r²SCAN+U single point with band energies, 3 runs (spin-polarised): from 26 s (38 atoms, 54 k-points, bands at 1 k-point) to 41 min (190 atoms, 8 k-points, bands at 17 k-points, cell with vacuum) on 16 vCPUs, summing to 46 min.", "HSE06 single point, out of memory (114 atoms, 6 k-points, spin-polarised, cell with vacuum): 1.8 min on 16 vCPUs (Intel Xeon).", "r²SCAN+U single point, with its SCF unconverged (190 atoms, 9 k-points, spin-polarised, cell with vacuum): 2.2 h on 32 vCPUs (AMD EPYC).", "r²SCAN+U single point, out of memory, 2 runs (190 atoms, spin-polarised, cell with vacuum): 26 s (9 k-points) and 26 s (30 k-points) on 32 vCPUs (Intel Xeon).", "r²SCAN+U single point (190 atoms, 9 k-points, spin-polarised, cell with vacuum): 6.4 h on 32 vCPUs (Intel Xeon).", "HSE06 single point (38 atoms, 9 k-points, spin-polarised, cell with vacuum): 37 min on 16 vCPUs (Intel Xeon).", "HSE06 single point (114 atoms, 6 k-points, spin-polarised, cell with vacuum): 11 h on 32 vCPUs (Intel Xeon).", "Together these used 786 vCPU-hours."]}}